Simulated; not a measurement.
{"formula": "Pd2Al", "space_group": "Pnma", "property": "pair of antisites", "of": {"defect": "Al and Pd on each other's sites", "charge": 0}, "method": {"name": "r²SCAN supercell, relaxed in a fixed cell", "program": "dft", "known_error": "It wasn't checked against measurement; in seven tests a larger cell changed it by up to 0.34 eV, and may change it by more where the two atoms aren't neighbours or leave their sites."}, "notes": ["Two nearby atoms of unlike elements, from among Al and Pd, were exchanged in a supercell of 48 atoms that repeats every 9.5 Å, and all atoms were relaxed in the fixed cell.", "An element's sites are numbered in the order in which the structure lists them."], "caution": "The crystal's structure or ground state is in some doubt; see the notes after the results.", "structure": {"cell": {"a": 5.422, "b": 4.067, "c": 7.801}, "sites": [["Pd", "4c", 0.0425, 0.25, 0.2114], ["Pd", "4c", 0.1647, 0.25, 0.5667], ["Al", "4c", 0.1949, 0.25, 0.895]], "relaxed_in": "r²SCAN", "starting_structure": "a calculated one from the Materials Project"}, "values": {"energy_to_exchange_two_nearby_atoms_eV": 1.74}, "ground_state": {"method": "r²SCAN", "program": "dft", "energy_above_hull_meV_per_atom": 0, "magnetic_order": "none"}, "notes_on_the_results": {"notes": ["The cheapest pair is Al–Pd1 (2.55 Å), whose exchange takes 1.74 eV.", "The mean distance to the atoms that were nearest to each site goes from 2.56 to 2.65 Å with Pd on Al's site and from 2.72 to 2.70 Å with Al on Pd1's site.", "A learned potential (PET-OMat) gave DFT its first guesses, and found no other low minimum by pushing the atoms around this pair, leaving aside any in which it goes back. Also relaxed: Al–Pd1 (2.60 Å), 0.10 eV higher; Al–Pd1 (2.87 Å), 0.36 eV higher; Al–Pd2 (2.55 Å), 0.37 eV higher; Al–Pd2 (2.57 Å), 0.43 eV higher. A further pair was relaxed only with that potential, which puts Al–Pd2 (2.89 Å) higher, though it can misrank them.", "The remaining notes are on the crystal's structure and ground state.", "Learned potentials relaxed some other structures of this formula and put them higher, and DFT didn't calculate them, so one may still be lower."]}, "run_times": {"this_property": ["The learned potential PET-OMat, relaxations of a supercell with an antisite pair (48 atoms, 6 defect positions): 25 s on 16 vCPUs (Intel Xeon).", "r²SCAN relaxation in a fixed cell, 6 runs (48 atoms, 3×3×3 k-mesh): from 2.3 min (5 steps) to 5.0 min (6 steps) on 16 vCPUs, summing to 24 min.", "r²SCAN single point, 13 runs: from 11 s (12 atoms, 864 k-points) to 9.7 min (48 atoms, 6×6×6 k-mesh) on 16 vCPUs, summing to 42 min.", "r²SCAN single point (12 atoms, 108 k-points): 8 s on 4 vCPUs (AMD EPYC).", "Together these used 18 vCPU-hours.", "Its runs, timed or not, include those on the perfect crystal."]}}